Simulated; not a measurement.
{"formula": "WNi4Pd", "space_group": "F-43m", "property": "electric field gradients and quadrupole couplings", "method": {"name": "r²SCAN", "program": "our DFT code", "known_error": "In our tests on 74 crystals, none a known magnet or with a U, 83 quadrupole couplings lay typically 10% from the measured ones, but small ones can be far off, and in four salts with nearly degenerate d orbitals Fe's Mössbauer splittings were mostly 1.6 to 3 times too large."}, "notes": ["The gradients are for atoms at rest. Vzz is the tensor's principal value of largest size. A coupling is the size of eQVzz/h, for the isotope's tabulated quadrupole moment Q (Stone, IAEA, INDC(NDS)-0833, 2021).", "Spin–orbit coupling is left out, which can move the gradients at and beside W. In our tests it moved some heavy elements' by next to nothing, and Bi's in Bi₂Se₃ by over half.", "The gradient at Ni is less sure than the known error says. In our repeats of gradients over 0.3 × 10²¹ V/m² that passed our other checks, our DFT code's and VASP's sizes differed by over a quarter at 17 of 48 sites of Ni and 12 of 44 of Ir, against 4% of all others.", "The gradients are those of the magnetic state, whose order, uneven filling of the orbitals or slight distortion can give a site a gradient or an asymmetry that the structure's symmetry forbids. Where it makes a site's atoms differ, the largest is given. An NQR line leaves out the hyperfine field of that order, which would split it."], "caution": "The crystal's structure or ground state is in some doubt; see the notes after the results.", "structure": {"cell": {"a": 6.563}, "sites": [["W", "4a", 0, 0, 0], ["Ni", "16e", 0.6251, 0.6251, 0.6251], ["Pd", "4c", 0.25, 0.25, 0.25]], "relaxed_in": "r²SCAN", "starting_structure": "a calculated one from the Alexandria database"}, "values": {"sites": {"W": {"Vzz_1e21_V_per_m2": 0.0}, "Ni": {"Vzz_1e21_V_per_m2": -3.04, "asymmetry": 0.0, "Vzz_axis": "along ⟨111⟩", "isotope": "61Ni", "quadrupole_coupling_size_MHz": 11.9, "highest_NQR_line_MHz": 5.94}, "Pd": {"Vzz_1e21_V_per_m2": 0.0}}}, "ground_state": {"method": "r²SCAN", "program": "our DFT code", "energy_above_hull_meV_per_atom": 35, "magnetic_order": "ferromagnetic", "kind_of_order_is_decided_in_this_method": false}, "notes_on_the_results": {"notes": ["Among the atoms of Ni, Vzz lies along 4 different directions.", "By Löwdin's projections, Ni's d orbitals hold 8.82 electrons, and dxy + dx²−y² − (dxz + dyz)/2 − dz² is 0.00, with z along the axis of Vzz. These counts move charge from anions to cations, so they compare only between sites with like neighbours, and to about 0.03 electron. A positive imbalance makes Vzz more positive, but uneven p orbitals, which aren't counted, often outweigh it.", "The remaining notes are on the crystal's structure and ground state.", "The magnetic order is undecided, since the lowest states are too close to rank with confidence. DFT often gives a metal weak moments that the real one lacks, so this one's may not be real."]}, "run_times": {"this_property": ["Our DFT code, r²SCAN single point with electric field gradients (6 atoms, 18×18×18 k-mesh, spin-polarised): 44 s on 16 vCPUs (AMD EPYC).", "Our DFT code, r²SCAN single point with electric field gradients (6 atoms, 14×14×14 k-mesh, spin-polarised): 76 s on 4 vCPUs (AMD EPYC).", "Our DFT code, r²SCAN single point (6 atoms, 11×11×11 k-mesh, spin-polarised): 52 s on 4 vCPUs (AMD EPYC).", "Together these used 20 vCPU-minutes."]}}